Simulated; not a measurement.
{"formula": "HgAsBr", "space_group": "P2_1/m", "property": "band gap", "method": {"name": "HSE06, without phonons or spin–orbit coupling, but for the values that name the coupling", "program": "dft", "known_error": "In our tests on 150 semiconductors to which it gave 1 to 4 eV, HSE06 missed the measured gap by 0.3 eV on average, and was up to about 1 eV too narrow in ionic ones."}, "notes": ["HSE06's band edges were sought on its k-mesh, at points where the ground state's bands lie at or near their edges, and where its own levels pointed to a narrower gap. So a place that symmetry doesn't fix is usually taken from those bands, and is only rough.", "The change that spin–orbit coupling makes to the gap is from HSE06 made self-consistent with it.", "Coordinates of k are in the reciprocal axes of the conventional cell."], "values": {"band_gap_eV": 1.81, "gap_type": "indirect", "valence_top_at": "zone-boundary point k = (0.5, 0, 0)", "conduction_bottom_at": "near k = (0.26, 0, 0.1)", "least_direct_gap_eV": 1.99, "least_direct_gap_at": "near k = (0.37, 0, 0.02)", "band_gap_with_spin_orbit_eV": 1.79, "least_direct_gap_with_spin_orbit_eV": 1.98}, "structure": {"cell": {"a": 6.418, "b": 3.667, "c": 7.798, "beta": 101.4}, "sites": [["Hg", "2e", 0.2128, 0.25, 0.3376], ["As", "2e", 0.1335, 0.25, 0.0079], ["Br", "2e", 0.7222, 0.25, 0.3912]], "relaxed_in": "r²SCAN+rVV10", "starting_structure": "a calculated one from the Alexandria database"}, "ground_state": {"method": "r²SCAN+rVV10", "program": "dft", "energy_above_hull_meV_per_atom": 60, "band_gap_eV": 1.42, "band_gap_with_spin_orbit_eV": 1.4, "magnetic_order": "none"}, "notes_on_the_results": {"notes": ["At their nearest, the two edges' k-points lie 0.24 Å⁻¹ apart."]}, "run_times": {"this_property": ["HSE06 single point with band energies, 2 runs (6 atoms): 10 s (30 k-points, bands at 3 k-points) and 32 s (80 k-points, bands at 5 k-points) on 16 vCPUs (Intel Xeon).", "HSE06+SOC single point with band energies (6 atoms, 30 k-points, bands at 3 k-points): 88 s on 16 vCPUs (Intel Xeon).", "Together these used 35 vCPU-minutes."]}}